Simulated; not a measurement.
{"formula": "Zr3Ga", "space_group": "Pm-3n", "property": "relaxed structure and formation energy", "method": {"name": "r²SCAN", "program": "dft", "known_error": "On alloys and other crystals with few anions or none in our tests, it missed measured formation enthalpies by 0.05 eV per atom and volumes by 1.5% on average. Its competing phases and elements may have used any of our builds. Put on one zero, their energies agreed within 0.13 meV per atom in nine of ten, but about one magnetic run in fifty ended in another state."}, "notes": ["A learned potential took the relaxation's first steps, and DFT finished it. No distortion of lower symmetry was looked for, except any that an order of spins or orbitals brings, so the crystal may be unstable against one.", "The hull is built from a list of measured and predicted phases of these elements, in the same method. Most of those were relaxed by a learned potential and then loosely by DFT, which in a few left the potential's cell as it was.", "In our tests the cohesive energies of 22 transition metals missed by 0.4 eV per atom on average, and a compound carries its elements' errors in proportion.", "The states at the Fermi level are averaged over about 0.1 eV.", "The formation energy is relative to ω-Zr (lower in r²SCAN than its usual form) and α-Ga."], "caution": "Some of these results are doubtful; see the notes after them.", "values": {"formation_energy_eV_per_atom": -0.324, "energy_above_hull_meV_per_atom": 73, "cohesive_energy_eV_per_atom": 5.3, "band_gap_eV": 0.0, "states_at_fermi_level_per_eV_per_atom": 0.99, "unenhanced_sommerfeld_coefficient_mJ_per_K2_per_mol_of_atoms": 2.32, "density_g_per_cm3": 6.85, "volume_Å3_per_atom": 20.8, "magnetic_order": "ferromagnetic", "kind_of_order_is_decided_in_this_method": false, "net_moment_μB_per_formula_unit": 0.26, "dimensions_of_bonding": 3, "is_polar": false, "nearest_neighbours_Å": {"Zr–Zr": 2.75, "Zr–Ga": 3.07}, "neighbours": {"Zr": "10 Zr (2 at 2.75 and 8 at 3.37 Å) and 4 Ga at 3.07 Å", "Ga": "12 Zr at 3.07 Å [icosahedron]"}, "lowest_mixture_of_other_formulas": [{"formula": "Zr2Ga", "space_group": "I4/mcm", "share_of_atoms": 0.75, "formation_energy_eV_per_atom": -0.53, "structure_is_from": "the Materials Project"}, {"formula": "Zr", "share_of_atoms": 0.25}], "energy_above_that_mixture_meV_per_atom": 73}, "structure": {"cell": {"a": 5.5}, "sites": [["Zr", "6c", 0.25, 0, 0.5], ["Ga", "2a", 0, 0, 0]], "relaxed_in": "r²SCAN", "before_relaxation": {"source": "a calculated one from the Alexandria database", "space_group": "Pm-3n", "cell": {"a": 5.514}, "sites": [["Zr", "6c", 0.25, 0, 0.5], ["Ga", "2a", 0, 0, 0]]}}, "notes_on_the_results": {"notes": ["Another structure of this formula, one from the Materials Project in space group Pm-3m, lies 26 meV per atom below the crystal. That structure has a formation energy of −0.351 eV per atom and 20.5 Å³ per atom, and is listed with 4 atoms in its primitive cell. On its own mesh of k-points, that structure's gap is zero in r²SCAN.", "The magnetic order is undecided, since a rougher run with opposed spins, which are slight within the atomic spheres, ended near or below parallel spins and wasn't followed up. DFT often gives a metal weak moments that the real one lacks, so this one's may not be real."]}, "run_times": {"relaxation_and_ground_state": ["The learned potential PET-MAD, first guess at the structure, which DFT may not use (8 atoms): 11 s on 4 vCPUs (AMD EPYC).", "r²SCAN single point, 7 runs: from 6 s (8 atoms, 256 k-points, light settings) to 38 s (16 atoms, 128 k-points, spin-polarised, light settings) on 4 vCPUs, summing to 2.1 min.", "r²SCAN single point, 2 runs (16 atoms, 128 k-points, spin-polarised, light settings): 8 to 14 s each on 16 vCPUs (AMD EPYC).", "r²SCAN relaxation, 2 runs (8 atoms, 256 k-points, spin-polarised, 5 steps): 8 to 11 s each on 16 vCPUs (AMD EPYC).", "r²SCAN single point with band energies (8 atoms, 9×9×9 k-mesh, bands at 68 k-points, spin-polarised): 13 s on 16 vCPUs (AMD EPYC).", "Together these used 24 vCPU-minutes."]}}